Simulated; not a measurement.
{"formula": "HfZrAuN", "space_group": "Cmcm", "property": "plasma frequency and Fermi velocity", "method": {"name": "r²SCAN", "program": "The DFT code and BoltzTraP2 26.3.1", "known_error": "In our tests on 28 metals, its plasma frequencies missed the measured ones by 13% in the median and were mostly too high, most of all in the magnets Fe and FeSn, at 1.7 and 2.6 times the measured."}, "notes": ["BoltzTraP2 interpolated the bands from 1850 irreducible k-points. The sums over the Fermi surface are at 300 K, without spin–orbit coupling. The plasma frequency is Drude's, unscreened. All electrons are taken to have one mean free path λ, which isn't calculated. Correlations that make electrons heavier are left out."], "caution": "Some of these results are doubtful; see the notes after them.", "values": {"plasma_frequency_eV": 3.26, "rms_fermi_velocity_1e5_m_per_s": 5.17, "resistivity_times_mean_free_path_1e-16_ohm_m2": 25.1, "lowest_plasma_frequency_eV": 2.49, "highest_plasma_frequency_eV": 3.93, "resistivity_times_mean_free_path_along_best_axis_1e-16_ohm_m2": 17.9, "resistivity_times_mean_free_path_along_worst_axis_1e-16_ohm_m2": 48.2}, "structure": {"cell": {"a": 3.221, "b": 17.093, "c": 4.579}, "sites": [["Hf", "4c", 0, 0.1062, 0.25], ["Zr", "4c", 0, 0.2879, 0.25], ["Au", "4c", 0, 0.4544, 0.25], ["N", "4c", 0, 0.6947, 0.25]], "relaxed_in": "r²SCAN", "starting_structure": "a calculated one from the Open Quantum Materials Database"}, "ground_state": {"method": "r²SCAN", "program": "dft", "energy_above_hull_meV_per_atom": 8, "magnetic_order": "none"}, "notes_on_the_results": {"notes": ["The plasma frequency is 3.93 eV along a, 3.19 along c and 2.49 along b, with a root mean square of 3.26.", "The resistivity times λ is 17.9 × 10⁻¹⁶ Ω m² along a, 23.2 along c and 48.2 along b, with a harmonic mean of 25.1.", "These figures aren't quite converged: between the two densest k-meshes that were used, the lowest, the middle and the highest plasma frequency differ by 0.13, 0.03 and 0.02 eV, and their root mean square by 1%."]}, "run_times": {"this_property": ["r²SCAN single point with band energies (8 atoms, 384 k-points, bands at 108 k-points): 36 s on 4 vCPUs (Intel Xeon).", "r²SCAN single point with band energies, 6 runs (8 atoms, 384 k-points): from 10 s (bands at 292 k-points) to 41 s (bands at 1,850 k-points) on 16 vCPUs, summing to 2.1 min.", "BoltzTraP2, band interpolation and Boltzmann transport, 4 runs (8 atoms, 4 bands): from 5 s (108 irreducible k-points) to 27 s (1,850 irreducible k-points) on 4 vCPUs (AMD EPYC), summing to 46 s.", "Together these used 39 vCPU-minutes."]}}